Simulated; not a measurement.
{"series": "Pb through openings in monolayer GaSe", "what_changes": "the opening", "about": "These values are gathered from the members' own records, and the series may have further members that aren't given here. A pair of members is compared in the methods that have both. The methods disagree on it if two put it in opposite orders, each by more than any stated margin, and it's otherwise too close to tell if one is within that margin. Signs are counted likewise. A percentage is null where the mean size is within the margin. Agreement between methods doesn't show that they're right.", "quantities": [{"quantity": "the barrier for one neutral atom to pass through, from where it lands on the upper face (0 where it falls into the opening; a low one can hide a deep trap, as it leaves out the energy to get away), in eV", "methods_and_checks": ["Plane-wave PAW DFT in our DFT code, on a neutral, free-standing sheet. r²SCAN+rVV10 (in TaS₂ and NbS₂, rev-vdW-DF2) relaxed the minima and paths, which the learned potential PET-MAD-S 1.6 proposed, and the other functionals are single points at its structures. The barriers are unchecked, as we found no measured one for a metal's passage through a known opening. Against related measurements, mostly on supported sheets or bulk crystals, r²SCAN+rVV10 missed two of our marks. Taking a top under the free atom's energy plus 0.3 eV as passable, it gave 4 of 5 reported outcomes (3 of them inferred with DFT's help), but not the only one that was blocked, Au at bilayer silica. For K on graphene it gave a binding 46% (0.46 eV) stronger, and a height just over 7% lower, than those on graphite, against marks of 25% and 7%. It met our marks on 6 bond lengths in graphene's holes (1.2% off on average; 4 are EXAFS fits of N-doped carbon powders) and on adatoms' sites and magnetism (5 of 6 right, but not Co's site). The search can miss a lower path or minimum. A second one, with other random starts and twice the effort, moved 5 of 58 random cases' barriers by over 0.1 eV: one down by 0.4 eV (53%), and four up by 8 to 14%. Another learned potential led DFT to a barrier over 0.1 eV lower in 2 of 27 (by 4 to 5%), and to such a deeper minimum in 1 of 28 (by 7% of its binding). Cells about twice as large moved 10 barriers by 0.05 eV on average (1.5% of their mean, but 45% of the smallest), and their binding energies by up to 7%, though the cases that depend most on the k-mesh weren't among them. In 4 cases VASP, on the same structures, differed by up to 0.02 eV in the barrier (at most 8%) and up to 0.13 eV in the binding energy (29% of that one)."], "members": [{"member": "no defect", "note": "The top is a crossing of two electronic states, and not a smooth saddle. Other functionals would put that crossing elsewhere, so their single points there are probably too low.", "r²SCAN+rVV10": 1.76, "HSE06+rVV10": 1.68, "rev-vdW-DF2": 1.65, "RPBE": 1.88}, {"member": "one Se vacancy in the upper face", "note": "On the way from below the atom meets a trap, out of which it has to climb about 2.1 eV in r²SCAN+rVV10, more than the barrier from that side. In r²SCAN+rVV10 the cell's moment is 2 μB at the upper landing and 0 at the top, so the barrier assumes that the spin changes freely on the way. The finer k-mesh moved r²SCAN+rVV10's binding energy from 2.43 to 2.70 eV, so it probably depends on the cell's size too.", "r²SCAN+rVV10": 2.75, "HSE06+rVV10": 2.55, "rev-vdW-DF2": 1.99, "RPBE": 2.22}], "agreement": {"margin": 0.1, "all methods": {"on_each_member's_sign": {"agree": 2, "disagree": 0}, "on_each_pair's_order": {"agree": 1, "disagree": 0}}, "HSE06+rVV10 against r²SCAN+rVV10": {"on_each_member's_sign": {"agree": 2, "disagree": 0}, "on_each_pair's_order": {"agree": 1, "disagree": 0}, "mean_difference": -0.14, "mean_absolute_difference_as_percent_of_the_mean_size": 6.2, "mean_absolute_difference_in_changes_between_members_as_percent_of_their_mean_size": 12.1}, "rev-vdW-DF2 against r²SCAN+rVV10": {"on_each_member's_sign": {"agree": 2, "disagree": 0}, "on_each_pair's_order": {"agree": 1, "disagree": 0}, "mean_difference": -0.435, "mean_absolute_difference_as_percent_of_the_mean_size": 19.3, "mean_absolute_difference_in_changes_between_members_as_percent_of_their_mean_size": 65.7}, "RPBE against r²SCAN+rVV10": {"on_each_member's_sign": {"agree": 2, "disagree": 0}, "on_each_pair's_order": {"agree": 1, "disagree": 0}, "mean_difference": -0.205, "mean_absolute_difference_as_percent_of_the_mean_size": 14.4, "mean_absolute_difference_in_changes_between_members_as_percent_of_their_mean_size": 65.7}}}, {"quantity": "the atom's binding energy in the deepest minimum that was found at the opening with the sheet's atoms in their places, from the free atom (positive where it binds), in eV", "methods_and_checks": ["Plane-wave PAW DFT in our DFT code, on a neutral, free-standing sheet. r²SCAN+rVV10 (in TaS₂ and NbS₂, rev-vdW-DF2) relaxed the minima and paths, which the learned potential PET-MAD-S 1.6 proposed, and the other functionals are single points at its structures. The barriers are unchecked, as we found no measured one for a metal's passage through a known opening. Against related measurements, mostly on supported sheets or bulk crystals, r²SCAN+rVV10 missed two of our marks. Taking a top under the free atom's energy plus 0.3 eV as passable, it gave 4 of 5 reported outcomes (3 of them inferred with DFT's help), but not the only one that was blocked, Au at bilayer silica. For K on graphene it gave a binding 46% (0.46 eV) stronger, and a height just over 7% lower, than those on graphite, against marks of 25% and 7%. It met our marks on 6 bond lengths in graphene's holes (1.2% off on average; 4 are EXAFS fits of N-doped carbon powders) and on adatoms' sites and magnetism (5 of 6 right, but not Co's site). The search can miss a lower path or minimum. A second one, with other random starts and twice the effort, moved 5 of 58 random cases' barriers by over 0.1 eV: one down by 0.4 eV (53%), and four up by 8 to 14%. Another learned potential led DFT to a barrier over 0.1 eV lower in 2 of 27 (by 4 to 5%), and to such a deeper minimum in 1 of 28 (by 7% of its binding). Cells about twice as large moved 10 barriers by 0.05 eV on average (1.5% of their mean, but 45% of the smallest), and their binding energies by up to 7%, though the cases that depend most on the k-mesh weren't among them. In 4 cases VASP, on the same structures, differed by up to 0.02 eV in the barrier (at most 8%) and up to 0.13 eV in the binding energy (29% of that one)."], "members": [{"member": "no defect", "note": "The top is a crossing of two electronic states, and not a smooth saddle. Other functionals would put that crossing elsewhere, so their single points there are probably too low.", "r²SCAN+rVV10": 0.78, "HSE06+rVV10": 0.8, "rev-vdW-DF2": 0.86, "RPBE": 0.37}, {"member": "one Se vacancy in the upper face", "note": "The finer k-mesh moved r²SCAN+rVV10's binding energy from 2.43 to 2.70 eV, so it probably depends on the cell's size too.", "r²SCAN+rVV10": 2.7, "HSE06+rVV10": 2.75, "rev-vdW-DF2": 2.45, "RPBE": 1.71}], "agreement": {"margin": 0.1, "all methods": {"on_each_member's_sign": {"agree": 2, "disagree": 0}, "on_each_pair's_order": {"agree": 1, "disagree": 0}}, "HSE06+rVV10 against r²SCAN+rVV10": {"on_each_member's_sign": {"agree": 2, "disagree": 0}, "on_each_pair's_order": {"agree": 1, "disagree": 0}, "mean_difference": 0.035, "mean_absolute_difference_as_percent_of_the_mean_size": 2.0, "mean_absolute_difference_in_changes_between_members_as_percent_of_their_mean_size": 1.6}, "rev-vdW-DF2 against r²SCAN+rVV10": {"on_each_member's_sign": {"agree": 2, "disagree": 0}, "on_each_pair's_order": {"agree": 1, "disagree": 0}, "mean_difference": -0.085, "mean_absolute_difference_as_percent_of_the_mean_size": 9.5, "mean_absolute_difference_in_changes_between_members_as_percent_of_their_mean_size": 17.2}, "RPBE against r²SCAN+rVV10": {"on_each_member's_sign": {"agree": 2, "disagree": 0}, "on_each_pair's_order": {"agree": 1, "disagree": 0}, "mean_difference": -0.7, "mean_absolute_difference_as_percent_of_the_mean_size": 40.2, "mean_absolute_difference_in_changes_between_members_as_percent_of_their_mean_size": 30.2}}}]}